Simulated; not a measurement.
{"formula": "BaMgSbF7", "space_group": "P2_1/c", "property": "band gap", "method": {"name": "HSE06, without phonons or spin–orbit coupling, but for the values that name the coupling", "program": "dft"}, "notes": ["HSE06's band edges were sought on its k-mesh, at points where the ground state's bands lie at or near their edges, and where its own levels pointed to a narrower gap. So a place that symmetry doesn't fix is usually taken from those bands, and is only rough.", "The change that spin–orbit coupling makes to the gap is from HSE06 made self-consistent with it.", "Coordinates of k are in the reciprocal axes of the conventional cell."], "structure": {"cell": {"a": 5.91, "b": 10.563, "c": 9.775, "beta": 95.37}, "sites": [["Ba", "4e", 0.2355, 0.15, 0.0456], ["Mg", "4e", 0.2103, 0.6465, 0.7977], ["Sb", "4e", 0.3075, 0.5784, 0.1475], ["F", "4e", 0.0544, 0.6883, 0.2364], ["F", "4e", 0.0441, 0.1329, 0.594], ["F", "4e", 0.106, 0.5768, 0.621], ["F", "4e", 0.3464, 0.0257, 0.3396], ["F", "4e", 0.3983, 0.6964, 0.97], ["F", "4e", 0.3731, 0.522, 0.3505], ["F", "4e", 0.4651, 0.7404, 0.2243]], "relaxed_in": "r²SCAN", "starting_structure": "a calculated one from the Alexandria database"}, "values": {"band_gap_eV": 6.18, "gap_type": "indirect", "valence_top_at": "zone-boundary point k = (0.5, 0, 0)", "conduction_bottom_at": "Γ", "least_direct_gap_eV": 6.23, "least_direct_gap_at": "near k = (0, 0.12, 0)", "band_gap_with_spin_orbit_eV": 6.11, "least_direct_gap_with_spin_orbit_eV": 6.17}, "ground_state": {"method": "r²SCAN", "program": "dft", "energy_above_hull_meV_per_atom": 70, "band_gap_eV": 5.25, "band_gap_with_spin_orbit_eV": 5.19, "magnetic_order": "none"}, "notes_on_the_results": {"on_the_method": {"known_error": "In our tests on 19 halides to which it gave over 6 eV, HSE06 was 2 eV narrower than the measured gap on average."}}, "run_times": {"this_property": ["HSE06 single point with band energies, 2 runs (40 atoms): 25 s (12 k-points, bands at 2 k-points) and 87 s (8 k-points, bands at 5 k-points) on 16 vCPUs.", "HSE06+SOC single point with band energies (40 atoms, 12 k-points, bands at 2 k-points): 3.8 min on 32 vCPUs (Intel Xeon).", "Together these used 2.5 vCPU-hours."]}}